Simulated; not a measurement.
{"formula": "ZnGa2S4", "space_group": "I-4", "property": "dielectric response", "method": {"name": "r²SCAN perturbation theory, at 0 K", "program": "dft", "known_error": "In our tests against measurements, in r²SCAN, electronic permittivities of main-group and closed-shell compounds were typically 4% too high (65 crystals), and static ones under 20 were 4% off (85, mostly measured at room temperature)."}, "notes": ["The indices and the reflectance, at normal incidence, hold well below the gap and above the vibrations, and the polarisability is by Clausius and Mossotti's relation. A single permittivity is a mean over directions, and the single index and the reflectance follow from the mean electronic permittivity. The principal indices are listed lowest first, and the birefringence is their spread.", "Tensors have x along a and y in the plane of a and b, and a Born tensor is that of the atom at its site's listed position, with a row for each direction of the field. An element's sites are numbered in the structure's order.", "The listed frequencies are harmonic, at Γ and transverse, with each degenerate set given once. Stability away from Γ wasn't calculated.", "The static permittivity is for a cell that keeps its shape, so it leaves out any part from a piezoelectric strain.", "The remaining notes are on the crystal's structure and ground state.", "The gap in r²SCAN is typically 20 to 30% too narrow, by our tests."], "caution": "Some of these results are doubtful; see the notes after them.", "structure": {"cell": {"a": 5.311, "c": 10.399}, "sites": [["Zn", "2a", 0, 0, 0], ["Ga", "2b", 0, 0, 0.5], ["Ga", "2c", 0, 0.5, 0.25], ["S", "8g", 0.241, 0.2503, 0.6301]], "relaxed_in": "r²SCAN", "starting_structure": "a calculated one from the Materials Project"}, "values": {"static_permittivity": 8.59, "electronic_permittivity": 5.51, "ionic_permittivity": 3.08, "refractive_index": 2.35, "principal_refractive_indices": [2.34, 2.34, 2.362], "birefringence": 0.022, "reflectance_below_the_gap": 0.162, "electronic_polarisability_Å3_per_formula_unit": 21.0, "static_permittivity_tensor": [[8.42, 0, 0], [0, 8.42, 0], [0, 0, 8.91]], "electronic_permittivity_tensor": [[5.47, 0, 0], [0, 5.47, 0], [0, 0, 5.58]], "born_charges_e": [{"site": "Zn", "mean": 2.0, "tensor": [[2.14, -0.28, 0], [0.28, 2.14, 0], [0, 0, 1.72]]}, {"site": "Ga1", "mean": 2.66, "tensor": [[2.72, 0.51, 0], [-0.51, 2.72, 0], [0, 0, 2.52]]}, {"site": "Ga2", "mean": 2.66, "tensor": [[2.39, -0.18, 0], [0.18, 2.39, 0], [0, 0, 3.18]]}, {"site": "S", "mean": -1.83, "tensor": [[-1.93, -0.37, -0.53], [-0.35, -1.7, 0.32], [-0.48, 0.31, -1.86]]}], "infrared_active_frequencies_cm-1": [110, 112, 140, 172, 258, 277, 323, 340, 357, 366], "permittivity_that_each_adds": [0.31, 0.0, 0.05, 0.41, 0.36, 0.27, 1.16, 0.33, 0.08, 0.1], "other_optical_frequencies_cm-1": [231, 319, 358], "highest_polar_longitudinal_frequency_cm-1": 396}, "ground_state": {"method": "r²SCAN", "program": "dft", "energy_above_hull_meV_per_atom": 0, "magnetic_order": "none"}, "notes_on_the_results": {"notes": ["The k-mesh may be coarse for the vibrations. It wasn't refined further, since a small error in their forces would change the static permittivity by under 4%.", "Of the 3.08 that the ions add to the mean permittivity, 1.16 comes from the vibration at 323 cm⁻¹ (kinetic energy 63% S and 35% Ga), 0.41 from that at 172 cm⁻¹ (59% Ga and 40% S) and 0.36 from that at 258 cm⁻¹ (59% S, 26% Zn and 15% Ga). The lowest vibration that adds 0.1 or more is at 110 cm⁻¹ (39% Zn, 31% S and 30% Ga), and adds 0.31. The polar vibrations' mean frequency, weighted by what each adds and taken over inverse squares, is 215 cm⁻¹.", "The lowest optical vibration's kinetic energy is 39% Zn, 31% S and 30% Ga, and the highest one's 83% S and 17% Ga."]}, "run_times": {"this_property": ["r²SCAN DFPT Γ-point phonons, permittivity and Born charges with their ground state (7 atoms, 5×5×5 k-mesh, 5×5×5 k-mesh for the density and further k-points of its own for the field's response): 15 s on 16 vCPUs (AMD EPYC)."]}}